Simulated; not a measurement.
{"formula": "VPd3Pt4", "space_group": "I4/mmm", "property": "altermagnetism and spin splitting", "method": {"name": "r²SCAN", "program": "dft", "known_error": "Its classing of a given order agreed with a second analysis for all 137 antiferromagnets in our tests, so it is as sure as the calculated order and structure."}, "notes": ["In the calculated order, spins are opposed in all of the V–V pairs at 3.90 Å and in none at 5.51 Å. The real crystal's pattern can be another.", "The values leave out spin–orbit coupling.", "The remaining notes are on the crystal's structure and ground state.", "r²SCAN can give a metal moments that are too large, or that the real one lacks, and can choose the wrong order."], "caution": "The crystal's structure or ground state is in some doubt; see the notes after the results.", "values": {"is_altermagnet": false, "largest_spin_moment_within_a_sphere_μB": 1.06}, "structure": {"cell": {"a": 3.896, "c": 15.641}, "sites": [["V", "2a", 0, 0, 0], ["Pd", "2b", 0, 0, 0.5], ["Pd", "4e", 0, 0, 0.2517], ["Pt", "8g", 0, 0.5, 0.1196]], "relaxed_in": "r²SCAN", "starting_structure": "a calculated one from the Alexandria database"}, "ground_state": {"method": "r²SCAN", "program": "dft", "energy_above_hull_meV_per_atom": 9, "magnetic_order": "antiferromagnetic"}, "notes_on_the_results": {"notes": ["It isn't an altermagnet, since a translation takes one spin's atoms to the other's, which makes the two spins' bands the same at every k-point. None of the orders that were searched is one.", "The remaining notes are on the crystal's structure and ground state.", "Another structure of this formula, one built by analogy with a form of Pd₃Pt₄Cu, in space group C2/m, lies 8 meV per atom below the crystal."]}}